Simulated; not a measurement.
{"guest": "Cl", "face": "W(100)", "about": "Cl on the face and between the atoms under it. That bears on whether it gathers at the face of a growing film of W, or is buried in it.", "coverage": "1 Cl atom in the cell, or 1.2 on each nm²", "method": "Plane-wave PAW DFT in VASP 6.6.1, with its usual datasets at 450 eV. rev-vdW-DF2 made the structures, from the proposals of the learned potential PET-MAD. RPBE, BEEF-vdW and r²SCAN+rVV10 are single points on those, with all lengths scaled to each one's own lattice. The face is an ideal one, in a small cell with no other defect, and energies are electronic unless they say otherwise. The slab is W56, 9.4 Å thick with its lowest 16 atoms held, in a cell of 0.81 nm² by 23 Å. Its k-mesh is 3×3 for structures and 4×4 shifted for energies, which are extrapolated from a Gaussian smearing of 0.2 eV, and have a dipole correction. The slab's runs have no spin, and each state was tested for a magnet from one start in rev-vdW-DF2. Against rev-vdW-DF2's, lengths are +0.8% in RPBE, +0.5% in BEEF-vdW, -0.1% in r²SCAN+rVV10. A depth is measured from the surface that a ball of radius 4 Å traces as it rolls over the film's nuclei. An atom is on the face where that is negative, shallow down to 2.15 Å, and deep from there to 4.3 Å.", "search": "PET-MAD relaxed 111 starts of the atom, on the face and under it, and found 9 minima that leave the other atoms on their sites. DFT relaxed the lowest few of each zone, and also started in up to three shallow holes where PET-MAD has no minimum. A zone's state is the lowest that ended there. Any structure in which whole planes of the film had slid was set aside, even if lower, since these values are for the unfaulted film. PET-MAD then tried 96 bands between near minima, and 48 pushes of the atom. A top is the highest saddle that DFT converged on the lowest route that was found between two states, and was followed down on both sides. A route may begin at any site on the face whose depth is less than −0.8 Å, since moves along the face are taken to be easier. A lower state or route may exist, and a hop this near the face needn't have the bulk's barrier. Last, as a test, each buried state with a film atom over 0.6 Å off its clean site was shaken at random, by about 0.08 Å an atom, and relaxed again. One such shake can miss an unstable state.", "known_errors": ["Our check against measurements, mostly quoted ones, had only lone atoms in pure metals, with no halogen and only two on a lattice site. It added the interstitials' zero-point energies. For the deepest H's energy against the enthalpy of solution in the bulk, in 14 cases (H), rev-vdW-DF2 was off by a mean 0.11 eV (24% of their mean size), and by 21% in the changes between them, which met our mark. The first figure is 42% in RPBE, 52% in BEEF-vdW and 23% in r²SCAN+rVV10. For the face's state against the deepest, beside the enthalpy of segregation, in 15 cases (C, S, Si and H), rev-vdW-DF2 was off by a mean 0.29 eV (23% of their mean size), and by 56% in the changes between them, which missed our mark. The first figure is 25% in RPBE, 25% in BEEF-vdW and 30% in r²SCAN+rVV10. Those on a lattice site were off by 0.70 eV (50%) and 0.75 eV (79%), against measurements that we had marked beforehand as weak.", "For the barriers against measured ones, most of which are of diffusion in the bulk and were set beside the inner hop's, in 15 cases (C, H, N and O), rev-vdW-DF2 was off by a mean 0.24 eV (18% of their mean size), and by 34% in the changes between them, which missed our mark. The first figure is 17% in RPBE, 19% in BEEF-vdW and 19% in r²SCAN+rVV10.", "In random samples, the differences between a case's states and tops moved by a mean 0.01 eV (1% of their mean size) and at most 0.10 eV, in 174 cases, with two more k-points each way in rev-vdW-DF2. Lone atoms' formation energies then moved by a mean 0.01 eV (1% of their mean size) and at most 0.14 eV, in 171 cases. The Bader charges' grid wasn't tested.", "Our DFT code, a second code with its own datasets, differed on the energies between states and tops by a mean 0.02 eV (1% of their mean size) and at most 0.14 eV, in 122 cases, and in r²SCAN+rVV10 by a mean 0.02 eV (1% of their mean size) and at most 0.15 eV, in 122 cases. It didn't repeat the formation energies.", "On lattice sites, a larger slab moved those differences in rev-vdW-DF2 by a mean 0.11 eV (13% of their mean size) and at most 0.53 eV, in 18 cases, and the formation energies by a mean 0.09 eV (5% of their mean size) and at most 0.59 eV, in 20 cases.", "Between the atoms, a larger slab moved those differences in rev-vdW-DF2 by a mean 0.08 eV (4% of their mean size) and at most 0.37 eV, in 9 cases, and the formation energies by a mean 0.05 eV (4% of their mean size) and at most 0.20 eV, in 9 cases.", "With three times the starts, on the same potential, 1 of 119 states and 1 of 15 tops were new or over 0.05 eV lower."], "states": {"on the face": {"formation_energy_eV": {"from": "HCl less ½ H2, in the gas", "rev-vdW-DF2": -2.36, "RPBE": -1.97, "BEEF-vdW": -2.24, "r²SCAN+rVV10": -2.52, "range": "0.55 eV, 24% of their mean size", "signs": "agree"}, "in_rev-vdW-DF2": {"depth_Å": -2.31, "height_over_the_clean_face's_outermost_atoms_Å": 2.12, "nearest_neighbours_Å": {"W": [2.49, 2.49]}, "bader_charge_e": -0.6, "largest_move_of_a_film_atom_Å": 0.06, "strain_energy_of_the_film_without_its_guests_on_the_structures_mesh_eV": 0.06, "wavenumbers_cm-1": "72 139 265", "it_and_its_neighbours_Å": "Cl 0.00 0.00 2.12; W -0.87 1.09 0.06; W 0.86 -1.10 0.06"}}, "shallow": "No minimum was found that leaves the other atoms on their sites. DFT's starts there ended 2 on the face. The lowest structure at that depth, with one of the film's atoms moved by over 1.5 Å, lies +8.25 eV from the state on the face, in rev-vdW-DF2 on the structures' mesh.", "deep": {"formation_energy_eV": {"from": "HCl less ½ H2, in the gas", "rev-vdW-DF2": 8.08, "RPBE": 8.76, "BEEF-vdW": 8.64, "r²SCAN+rVV10": 8.76, "range": "0.68 eV, 8% of their mean size", "signs": "agree"}, "energy_over_that_on_the_face_eV": {"rev-vdW-DF2": 10.44, "RPBE": 10.73, "BEEF-vdW": 10.89, "r²SCAN+rVV10": 11.29, "range": "0.85 eV, 8% of their mean size", "signs": "agree"}, "in_rev-vdW-DF2": {"depth_Å": 3.62, "height_over_the_clean_face's_outermost_atoms_Å": -4.02, "nearest_neighbours_Å": {"W": [2.18, 2.18, 2.18, 2.44, 2.49]}, "bader_charge_e": -0.95, "largest_move_of_a_film_atom_Å": 0.9, "strain_energy_of_the_film_without_its_guests_on_the_structures_mesh_eV": 5.39, "wavenumbers_cm-1": "164 498 516", "it_and_its_neighbours_Å": "Cl 0.00 0.00 -4.02; W 0.82 -1.89 -4.72; W -1.90 0.82 -4.70; W 0.96 1.11 -2.39; W 0.61 0.63 -6.29; W -1.63 -1.63 -3.06"}}}, "barriers": {"from the face to the deep state": "Unknown, which doesn't show that it's high. The search with the potential found no route."}, "run_times": ["rev-vdW-DF2 single points on a crystal at several volumes in VASP (1 atoms): 403 s on 16 vCPUs (AMD EPYC).", "RPBE single points on a crystal at several volumes in VASP (1 atoms): 21 s on 16 vCPUs (AMD EPYC).", "BEEF-vdW single points on a crystal at several volumes in VASP (1 atoms): 228 s on 16 vCPUs (Intel Xeon).", "r²SCAN+rVV10 single points on a crystal at several volumes in VASP (1 atoms): 94 s on 16 vCPUs (AMD EPYC).", "a search with the learned potential PET-MAD, 4 runs (56 to 57 atoms): 50 to 2,371 s each on 16 vCPUs (AMD EPYC, Intel Xeon).", "rev-vdW-DF2 relaxation of a slab in VASP, with the learned potential PET-MAD choosing the steps, 12 runs (56 to 57 atoms): 1,185 to 11,820 s each on 16 vCPUs (AMD EPYC, Intel Xeon).", "rev-vdW-DF2 single point on a slab in VASP, with Bader's charges by critic2, 3 runs (56 to 57 atoms): 825 to 1,291 s each on 16 vCPUs (AMD EPYC, Intel Xeon).", "RPBE, BEEF-vdW and r²SCAN+rVV10 single points on a slab in VASP, 3 runs (56 to 57 atoms): 3,609 to 5,602 s each on 16 vCPUs (AMD EPYC, Intel Xeon).", "rev-vdW-DF2 test for spin in VASP (56 atoms): 2,403 s on 16 vCPUs (AMD EPYC).", "rev-vdW-DF2 test for spin, force constants of a guest, and single point without it in VASP, 2 runs (57 atoms): 4,815 to 5,273 s each on 16 vCPUs (AMD EPYC).", "rev-vdW-DF2 relaxation of a molecule, and its single points in four functionals, in VASP, 2 runs (2 atoms): 132 to 182 s each on 16 vCPUs (AMD EPYC)."]}